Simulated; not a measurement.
{"formula": "Na3TiF8", "space_group": "Cmcm", "property": "effective masses", "method": {"name": "r²SCAN without spin–orbit coupling or phonons, as the bare bands' conductivity masses, averaged over each edge's carriers at 300 K", "program": "The DFT code and BoltzTraP2 26.3.1"}, "notes": ["A carrier's mass is the harmonic mean over directions.", "The distance to the next band is the least at one k-point, among the states within 0.1 eV of the edge.", "The moments are held in their order, which a real crystal may have lost at 300 K. Another order, even of nearly the same energy, can halve or double a heavy mass.", "Values are capped at 50 mₑ. A heavier mass is only rough, and the interpolation's noise can make it far too light.", "Coordinates of k are in the reciprocal axes of the conventional cell.", "The remaining notes are on the crystal's structure and ground state.", "Where the moments lie on non-metals, the gap in r²SCAN can be far narrower than a hybrid functional's.", "r²SCAN can choose the wrong magnetic order, or give one to a crystal that really has none."], "caution": "Some of these results are doubtful; see the notes after them.", "structure": {"cell": {"a": 7.155, "b": 13.709, "c": 6.513}, "sites": [["Na", "4c", 0, 0.1766, 0.25], ["Na", "8g", 0.2488, 0.906, 0.25], ["Ti", "4c", 0, 0.654, 0.25], ["F", "8f", 0, 0.0708, 0.528], ["F", "8f", 0, 0.3453, 0.0396], ["F", "8g", 0.1847, 0.5599, 0.25], ["F", "8g", 0.1904, 0.748, 0.25]], "relaxed_in": "r²SCAN", "starting_structure": "a calculated one from the Alexandria database"}, "values": {"electron_mass_mₑ": "over 50", "electron_masses_by_direction_mₑ": {"along b": "over 50", "along a": "over 50", "along c": "over 50"}, "electron_density_of_states_mass_mₑ": 31, "effective_density_of_conduction_states_at_300_K_per_cm3": 4.4e+21, "conduction_bottom_at": "zone-boundary point k = (0, 1, 0)", "distance_to_the_next_conduction_band_of_its_spin_eV": 2.69, "hole_mass_mₑ": 22, "hole_masses_by_direction_mₑ": {"along c": 7.9, "along a": "over 50", "along b": "over 50"}, "hole_density_of_states_mass_mₑ": 20, "effective_density_of_valence_states_at_300_K_per_cm3": 2.3e+21, "valence_top_at": "zone-boundary point k = (0.5, 0.5, 0)", "distance_to_the_next_valence_band_of_its_spin_eV": 0.0}, "ground_state": {"method": "r²SCAN", "program": "dft", "energy_above_hull_meV_per_atom": 26, "magnetic_order": "antiferromagnetic", "kind_of_order_is_decided_in_this_method": false}, "notes_on_the_results": {"notes": ["Electrons, whose edge lies at the zone-boundary point k = (0, 1, 0): 360 mₑ along b, 1000 along a and 11000 along c, with a harmonic mean of 770. Their density-of-states mass, with all bands and valleys, is 31.2 mₑ. At the edge's own wavevector, the next band of its spin lies 2.75 eV higher. Among the states within 0.1 eV of the edge, that vertical distance falls to about 2.69 eV.", "The valence band comes within 0.02 eV of its top at the zone-boundary point k = (0, 1, 0) too.", "Holes, whose edge lies at the zone-boundary point k = (0.5, 0.5, 0): 7.91 mₑ along c, 130 along a and over 1500 along b, with a harmonic mean of 22.3. Their band comes within 0.02 eV of that edge at the zone-boundary point k = (0, 1, 0), where the gap counts as direct. Their density-of-states mass, with all bands and valleys, is 20.0 mₑ. At the edge's own wavevector, the next band of its spin lies 0.11 eV lower. Among the states within 0.1 eV of the edge, that vertical distance falls to zero.", "The gap of these bands, 2.43 eV, is well under HSE06's, 4.38, so their edges may be other states than the real ones, or have other shapes.", "The remaining notes are on the crystal's structure and ground state.", "Learned potentials relaxed some other structures of this formula and put them higher, and DFT didn't calculate them, so one may still be lower.", "The magnetic order is undecided, since the lowest states are too close to rank with confidence.", "The gap depends on the order: in r²SCAN and on the same k-points, another state, with a net moment of 1.0 μB per formula unit, has a gap that is 0.28 eV narrower."], "on_the_method": {"known_error": "We have no test on magnets or on bands as narrow as its electrons' and holes', whose masses depend strongly on the functional, and whose real carriers often hop as small polarons."}}, "run_times": {"this_property": ["r²SCAN single point with band energies, 5 runs (24 atoms, 128 k-points, spin-polarised): from 29 s (bands at 1 k-point) to 2.5 min (bands at 320 k-points) on 16 vCPUs (Intel Xeon), summing to 6.1 min.", "BoltzTraP2, band interpolation and Boltzmann transport (24 atoms, 14 bands, 228 irreducible k-points): 6 s on 4 vCPUs (AMD EPYC).", "Together these used 99 vCPU-minutes."]}}